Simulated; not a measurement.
{"formula": "Cd2B2O5", "space_group": "P-1", "property": "point defect", "of": {"defect": "interstitial H"}, "method": {"name": "DD-RSH-CAM supercell at one k-point, with the atoms held where r²SCAN left them after a search in PBEsol, and corrected for its size", "program": "VASP 6.6.1, with our DFT code for the band gap and the permittivities, and pydefect 0.10.1 for the correction", "known_error": "Hydrogen's levels were 0.13 eV from measured ones on average in eight semiconductors, though in wide gaps it came out deep where a shallow state is also seen."}, "notes": ["Charges from +1 to −1 were calculated, in a supercell of 90 atoms whose images lie 9.5 Å apart. There, at one mean-value k-point, away from Γ, VASP relaxed ten defect structures with PBEsol, and then, with r²SCAN, the best at each charge that the defect held. A relaxation stops, often at its first step in the second functional, once it is predicted to gain under 4 meV more in the first or 8 meV in the second, and that gain is counted. One that runs out of steps may have up to 50 meV left. The size correction (after Kumagai and Oba) uses a static permittivity of 7.3 to 11.0 by axis.", "VASP then ran DD-RSH-CAM on four of the defect's structures and on the perfect cell, with the atoms held. Those are the states that were stable in r²SCAN or might become so, and the hybrid hasn't tested any other charge. The valence-band top is the perfect cell's highest level, moved by r²SCAN's step from its k-point to the true top, and the gap of 6.3 eV is DD-RSH-CAM's by our DFT code. DD-RSH-CAM's share of exact exchange falls from 100% at short range to 31% at long range, which is the inverse of the crystal's electronic permittivity, and is half way between at 0.3 Å.", "Only its likeliest places were calculated, so a lower one may have been missed. Only the nearest neighbours are listed, so longer bonds may be left out.", "In our tests on nine oxides of Zn, Cd or main-group metals, DD-RSH-CAM's gap was always wider than the measured one, by 0.7 eV on average. So this gap may be too wide, and levels may lie nearer one edge or both than is given.", "The remaining notes are on the crystal's structure and ground state.", "The gap in r²SCAN is typically 20 to 30% too narrow, by our tests."], "values": {"host_band_gap_eV": 6.27, "stable_charges": [1, -1], "transition_levels": [{"charges": "+1/-1", "above_valence_band_eV": 5.31, "below_conduction_band_eV": 0.96}]}, "structure": {"cell": {"a": 3.45, "b": 6.372, "c": 9.965, "alpha": 105.72, "beta": 90.78, "gamma": 91.82}, "sites": [["Cd", "2i", 0.2257, 0.3473, 0.0924], ["Cd", "2i", 0.2495, 0.7764, 0.6255], ["B", "2i", 0.3227, 0.8745, 0.1813], ["B", "2i", 0.3284, 0.3274, 0.656], ["O", "2i", 0.2007, 0.0802, 0.1981], ["O", "2i", 0.2569, 0.2922, 0.5177], ["O", "2i", 0.2713, 0.705, 0.0645], ["O", "2i", 0.2737, 0.524, 0.7495], ["O", "2i", 0.4767, 0.1527, 0.6999]], "relaxed_in": "r²SCAN", "starting_structure": "a measured one from the Crystallography Open Database"}, "ground_state": {"method": "r²SCAN", "program": "our DFT code", "energy_above_hull_meV_per_atom": 0, "magnetic_order": "none"}, "notes_on_the_results": {"notes": ["As the Fermi level rises through the gap, the defect's charge goes from +1 to −1. (+1/−1) lies 5.31 eV above the valence-band top and 0.96 eV below the conduction-band bottom. It takes more than one electron at once (negative U), and there the charge 0 lies 0.88 eV higher by a hydrogen-like estimate.", "Counting from the valence-band top, the study from r²SCAN's energies, in HSE06's gap of 4.4 eV, has (+1/−1) at 3.78 eV. That puts (+1/−1) 0.58 eV below HSE06's conduction-band bottom.", "At a charge of +1, it has 1 O at 1.00 Å. At a charge of −1, it has 1 B at 1.26 Å."]}, "run_times": {"this_property": ["Our DFT code, r²SCAN DFPT permittivity and Born charges with their ground state (18 atoms, 48 k-points, further k-points of its own for the field's response): 27 s on 16 vCPUs (AMD EPYC).", "Our DFT code, RPA@r²SCAN dielectric matrix at one q-point with its ground state (18 atoms, 4 k-points, 879 empty bands, 150 eV screening cutoff): 11 s on 16 vCPUs (AMD EPYC).", "Our DFT code, DD-RSH-CAM single point (18 atoms, 30 k-points): 2.3 min on 16 vCPUs (Intel Xeon).", "Our DFT code, DD-RSH-CAM's screened stand-in single point with band energies (18 atoms, 30 k-points, bands at 1 k-point): 57 s on 16 vCPUs (Intel Xeon).", "Our DFT code, r²SCAN single point (18 atoms, 48 k-points): 14 s on 4 vCPUs (Intel Xeon 6975P-C).", "Our DFT code, HSE06 single point with band energies (18 atoms, 30 k-points, bands at 1 k-point): 91 s on 16 vCPUs (Intel Xeon).", "Our DFT code, r²SCAN single point with band energies (18 atoms, 96 k-points, bands at 4 k-points): 32 s on 4 vCPUs (Intel Xeon 6975P-C).", "Our DFT code, r²SCAN DFPT Γ-point phonons, permittivity and Born charges with their ground state (18 atoms, 48 k-points, further k-points of its own for the field's response): 6 s on one H100 GPU.", "pydefect, finite-size charge corrections, 16 runs: 2 to 6 s each on 4 vCPUs, summing to 46 s.", "Its runs, timed or not, include those on the perfect crystal, and the semilocal search for the defect's structures."]}}